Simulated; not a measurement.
{"formula": "MgZrIn2", "space_group": "P4/mmm", "property": "plasma frequency and Fermi velocity", "method": {"name": "r²SCAN", "program": "The DFT code and BoltzTraP2 26.3.1", "known_error": "In our tests on 28 metals, its plasma frequencies missed the measured ones by 13% in the median and were mostly too high, most of all in the magnets Fe and FeSn, at 1.7 and 2.6 times the measured."}, "notes": ["BoltzTraP2 interpolated the bands from 231 irreducible k-points. The sums over the Fermi surface are at 300 K, without spin–orbit coupling. The plasma frequency is Drude's, unscreened. All electrons are taken to have one mean free path λ, which isn't calculated. Correlations that make electrons heavier are left out."], "values": {"plasma_frequency_eV": 4.79, "rms_fermi_velocity_1e5_m_per_s": 7.97, "resistivity_times_mean_free_path_1e-16_ohm_m2": 18.4, "lowest_plasma_frequency_eV": 4.72, "highest_plasma_frequency_eV": 4.93, "resistivity_times_mean_free_path_along_best_axis_1e-16_ohm_m2": 18.2, "resistivity_times_mean_free_path_along_worst_axis_1e-16_ohm_m2": 18.5}, "structure": {"cell": {"a": 4.457, "c": 4.319}, "sites": [["Mg", "1a", 0, 0, 0], ["Zr", "1c", 0.5, 0.5, 0], ["In", "2e", 0, 0.5, 0.5]], "relaxed_in": "r²SCAN", "starting_structure": "a calculated one from the Alexandria database"}, "ground_state": {"method": "r²SCAN", "program": "dft", "energy_above_hull_meV_per_atom": 0, "magnetic_order": "none"}, "notes_on_the_results": {"notes": ["The plasma frequency is 4.72 eV in the ab plane and 4.93 along c, with a root mean square of 4.79. On their own k-mesh, these sums have 0.30 states per eV and atom at the Fermi level.", "The resistivity times λ is 18.5 × 10⁻¹⁶ Ω m² in the ab plane and 18.2 along c, with a harmonic mean of 18.4."]}, "run_times": {"this_property": ["r²SCAN single point with band energies, 3 runs (4 atoms, 500 k-points): from 9 s (bands at 100 k-points) to 11 s (bands at 320 k-points) on 4 vCPUs (AMD EPYC), summing to 31 s.", "BoltzTraP2, band interpolation and Boltzmann transport, 2 runs (4 atoms, 3 bands): 13 s (100 irreducible k-points) and 14 s (231 irreducible k-points) on 4 vCPUs (AMD EPYC).", "Together these used 3.9 vCPU-minutes."]}}